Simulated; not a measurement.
{"formula": "Fe5Cr(PO4)6", "space_group": "R3", "property": "band gap and magnetic moments under pressure", "method": {"name": "r²SCAN+U (U = 2.5 eV on Fe and 1 eV on Cr), from cells of slightly less and more volume with the shape and atoms relaxed, at 0 K", "program": "dft", "known_error": "In our tests of r²SCAN on nine mostly stiff crystals without moments, the gap's dE/d ln V was on average 1.0 eV from the measured one and its dE/dP 7 meV per GPa, though a soft crystal's error per GPa can be many times that, and those tests say nothing of a magnet's slopes."}, "notes": ["The remaining notes are on the crystal's structure and ground state.", "In our tests on oxides, the gap in r²SCAN with a U missed measured ones by 0.5 eV on average, and was about as often too wide as too narrow.", "r²SCAN+U can choose the wrong magnetic order, or give one to a crystal that really has none."], "structure": {"cell": {"a": 8.552, "c": 20.141}, "sites": [["Fe", "3a", 0, 0, 0], ["Fe", "3a", 0, 0, 0.1449], ["Fe", "3a", 0, 0, 0.352], ["Fe", "3a", 0, 0, 0.4982], ["Fe", "3a", 0, 0, 0.6453], ["Cr", "3a", 0, 0, 0.8572], ["P", "9b", 0.0348, 0.6667, 0.9147], ["P", "9b", 0.0384, 0.3708, 0.4159], ["O", "9b", 0.0083, 0.8042, 0.3102], ["O", "9b", 0.0089, 0.2002, 0.8107], ["O", "9b", 0.0079, 0.8331, 0.9258], ["O", "9b", 0.0098, 0.1772, 0.4269], ["O", "9b", 0.1406, 0.6798, 0.853], ["O", "9b", 0.1413, 0.4604, 0.3531], ["O", "9b", 0.1665, 0.6769, 0.2369], ["O", "9b", 0.1669, 0.487, 0.7375]], "relaxed_in": "r²SCAN+U (U = 2.5 eV on Fe and 1 eV on Cr)", "starting_structure": "a calculated one from the Materials Project"}, "values": {"gap_slope_with_pressure_meV_per_GPa": 14.6, "gap_slope_with_log_volume_eV": -2.28, "least_direct_gap_slope_with_log_volume_eV": -2.27, "log_moment_slope_with_log_volume": 0.05, "hydrostatic_bulk_modulus_GPa": 156}, "ground_state": {"method": "r²SCAN+U", "program": "dft", "energy_above_hull_meV_per_atom": 38, "band_gap_eV": 1.33, "magnetic_order": "ferrimagnetic"}, "notes_on_the_results": {"notes": ["With 2% less and more volume (steps of 0.02 in ln V), and the shape and atoms relaxed, in the same magnetic order, the pressure changes by +3.27 and −2.98 GPa, which is a bulk modulus of 156 GPa. Each 1% of volume changes a by 0.28% and c by 0.45%.", "The r²SCAN+U gap changes by +46 meV when squeezed and by −45 meV when stretched, so dE/d ln V is −2.28 eV and dE/dP is 14.6 meV per GPa.", "The gap stays direct, so the least direct gap has nearly the same slope.", "The integral of the spin density's size, which is 0.74 μB per atom, changes by −0.11% when squeezed and by +0.11% when stretched, so d ln m/d ln V is 0.05. The net moment doesn't change."]}, "run_times": {"this_property": ["r²SCAN+U relaxation in a fixed cell, 5 runs (36 atoms, 98 k-points, spin-polarised): from 45 s (2 steps) to 2.3 min (6 steps) on 16 vCPUs (AMD EPYC), summing to 6.7 min.", "r²SCAN+U single point with band energies, 3 runs (36 atoms, 98 k-points, spin-polarised): from 46 s (bands at 19 k-points) to 53 s (bands at 34 k-points) on 16 vCPUs (AMD EPYC), summing to 2.5 min.", "Together these used 2.5 vCPU-hours."]}}